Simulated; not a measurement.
{"formula": "LiNiPO4", "space_group": "Pnma", "property": "relaxed structure and ground state", "method": {"name": "PBE+D3", "program": "dft", "in_general": "The crystal is relaxed with density functional theory in a plane-wave PAW code, using PBE+D3, with spin. That is PBE, a GGA functional, with the D3(BJ) correction for dispersion forces. DFT starts from a learned potential's guess (PET-MAD or PET-OMat) where that lies near the starting structure, and from the starting structure too where the guess goes far. A few collinear magnetic orders are tried wherever a moment survives, and the relaxation keeps the starting symmetry unless such an order lowers it. All this is at 0 K, for perfectly ordered crystals, without zero-point energy, spin–orbit coupling or a Hubbard U."}, "caution": "Some of these results are doubtful; see the notes after them.", "structure": {"cell": {"a": 10.02, "b": 5.853, "c": 4.68}, "sites": [["Li", "4a", 0, 0, 0], ["Ni", "4c", 0.2258, 0.25, 0.4859], ["P", "4c", 0.4066, 0.25, 0.9188], ["O", "4c", 0.0505, 0.25, 0.7056], ["O", "4c", 0.4034, 0.25, 0.2462], ["O", "8d", 0.1659, 0.5399, 0.2757]], "relaxed_in": "PBE+D3", "starting_structure": "a measured one from the Crystallography Open Database", "before_relaxation": {"space_group": "Pnma", "cell": {"a": 10.032, "b": 5.854, "c": 4.677}, "sites": [["Li", "4a", 0, 0, 0], ["Ni", "4c", 0.2244, 0.25, 0.4825], ["P", "4c", 0.4057, 0.25, 0.9167], ["O", "4c", 0.0508, 0.25, 0.6978], ["O", "4c", 0.3992, 0.25, 0.2427], ["O", "8d", 0.1668, 0.5439, 0.2783]]}}, "values": {"volume_Å3_per_atom": 9.8, "density_g_per_cm3": 3.89, "formation_energy_eV_per_atom": -1.901, "band_gap_eV": 1.47, "least_direct_gap_eV": 1.52, "magnetic_order": "antiferromagnetic", "net_spin_moment_μB_per_formula_unit": 0.0, "largest_atomic_spin_moment_μB": 1.55}, "measured": ["Measured at an unlisted temperature: a = 10.032 Å, b = 5.854 Å and c = 4.677 Å (Abrahams and Easson, Acta Crystallographica C, 1993; COD 2001689). The relaxed volume is 0.1% smaller. In the measured cell, the relaxed fractional coordinates put every atom within 0.05 Å of its measured place."], "notes_on_the_results": {"notes": ["Relaxed LiNiPO₄: space group Pnma, 28 atoms in the primitive cell, 9.80 Å³ per atom, 3.89 g/cm³", "Neighbours: Li has 6 O (2 at 2.07 and 4 at 2.12 Å) [LiO₆ octahedron, angles 73 to 107°]. Ni has 6 O at 2.03 to 2.13 Å [NiO₆ octahedron, angles 71 to 112°]. P has 4 O (1 at 1.53, 1 at 1.55 and 2 at 1.58 Å). O1 has 1 P at 1.55 Å, 1 Ni at 2.03 Å and 2 Li at 2.07 Å. O2 has 1 P at 1.53 Å, 1 Ni at 2.10 Å and 2 Li at 2.12 Å. O3 has 1 P at 1.58 Å, 2 Ni at 2.05 and 2.13 Å and 1 Li at 2.12 Å. The shortest Li–Li distance is 2.93 Å, Li–Ni 3.11 Å and Ni–Ni 3.78 Å.", "Formation energy: −1.901 eV per atom, from bcc Li (space group Im-3m), ferromagnetic fcc Ni (space group Fm-3m), black P (space group Cmce; measured enthalpies usually start from red P or else from white P, which lies higher) and O₂ molecules.", "Magnetism: antiferromagnetic, with no net moment. Spins are opposed in all of the Ni–Ni pairs at 3.78 Å and in none at 4.68 Å. The spins form alternating (010) layers, 2.9 Å apart. The moments within atomic spheres, whose radii are about 0.4 of each atom's shortest bond and so grow with it, are Ni ±1.55, O1 ±0.04, O2 ±0.04 μB.", "This is the lowest state found from 15 collinear starts. On the structure relaxed from parallel spins, rougher runs with fewer k-points give the states these energies in meV per Ni, by the share of Ni–Ni pairs that are opposed: this order (all at 3.78 Å, none at 4.68 Å and none at 5.47 Å), −31; half at 3.78 Å, none at 4.68 Å and none at 5.47 Å, −22; half at 3.78 Å, all at 4.68 Å and all at 5.47 Å, −22; half at 3.78 Å, none at 4.68 Å and half at 5.47 Å, −22; parallel, 0. With each relaxed and with the full k-points, this state lies 31 meV per Ni below parallel spins. The list leaves out further states, from −22 up.", "Band gap (PBE+D3): 1.47 eV, indirect, from Γ to the zone-boundary point k = (0, 0.5, 0.5). The least direct gap is 1.52 eV, at the zone-boundary point k = (0, 0.5, 0.5). Here k is in the reciprocal axes of the conventional cell."], "on_the_method": {"caveats": ["D3's coefficients change steeply with this crystal's size, which may have given it a false cell, energy, modulus or magnetic order."]}}, "run_times": {"this_calculation": ["The learned potential PET-OMat, first guess at the structure, which DFT may not use (28 atoms): 10 s on 4 vCPUs (AMD EPYC).", "PBE+D3 single point, 16 runs: from 6 s (28 atoms, 24 k-points, light settings) to 22 s (56 atoms, 12 k-points, spin-polarised, light settings) on 4 vCPUs, summing to 3.7 min.", "PBE+D3 single point, 6 runs (spin-polarised): from 6 s (56 atoms, 15 k-points, light settings) to 20 s (28 atoms, 144 k-points) on 16 vCPUs, summing to 69 s.", "PBE+D3 relaxation, 2 runs (28 atoms, 36 k-points, spin-polarised): 6 s (5 steps) and 12 s (6 steps) on 16 vCPUs (AMD EPYC).", "PBE+D3 single point with band energies, 3 runs (28 atoms, 144 k-points, spin-polarised): from 14 s (bands at 10 k-points) to 41 s (bands at 72 k-points) on 16 vCPUs, summing to 87 s.", "s-dftd3, D3 dispersion energies at several volumes (28 atoms): 1 s on 4 vCPUs (AMD EPYC).", "Together these used 62 vCPU-minutes."]}}